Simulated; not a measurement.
{"formula": "NiC2O4", "space_group": "P2_1/c", "property": "electric field gradients and quadrupole couplings", "method": {"name": "r²SCAN+U (U = 2.4 eV on Ni)", "program": "our DFT code", "known_error": "In our tests on 74 crystals, none a known magnet or with a U, 83 quadrupole couplings lay typically 10% from the measured ones, but small ones can be far off, and in four salts with nearly degenerate d orbitals Fe's Mössbauer splittings were mostly 1.6 to 3 times too large."}, "notes": ["The gradients are for atoms at rest. Vzz is the tensor's principal value of largest size. A coupling is the size of eQVzz/h, for the isotope's tabulated quadrupole moment Q (Stone, IAEA, INDC(NDS)-0833, 2021). A site's number counts its element's sites in the structure's order.", "The gradient at Ni is less sure than the known error says. In our repeats of gradients over 0.3 × 10²¹ V/m² that passed our other checks, our DFT code's and VASP's sizes differed by over a quarter at 17 of 48 sites of Ni and 12 of 44 of Ir, against 4% of all others.", "The gradients are those of the magnetic state, whose order, uneven filling of the orbitals or slight distortion can give a site a gradient or an asymmetry that the structure's symmetry forbids. Where it makes a site's atoms differ, the largest is given. An NQR line leaves out the hyperfine field of that order, which would split it.", "The remaining notes are on the crystal's structure and ground state.", "In our tests on oxides of divalent Mn or Ni, the gap in r²SCAN with a U was mostly too narrow, by up to 1.8 eV.", "r²SCAN+U can choose the wrong magnetic order, or give one to a crystal that really has none."], "caution": "Some of these results are doubtful; see the notes after them.", "values": {"sites": {"Ni": {"Vzz_1e21_V_per_m2": -7.41, "asymmetry": 0.62, "isotope": "61Ni", "quadrupole_coupling_size_MHz": 29.0, "highest_NQR_line_MHz": 15.4}, "C": {"Vzz_1e21_V_per_m2": 3.92, "asymmetry": 0.36}, "O1": {"Vzz_1e21_V_per_m2": 9.75, "asymmetry": 0.58, "Vzz_axis": "towards a neighbouring C", "isotope": "17O", "quadrupole_coupling_size_MHz": 6.04, "highest_NQR_line_MHz": 1.71}, "O2": {"Vzz_1e21_V_per_m2": -9.67, "asymmetry": 0.97, "isotope": "17O", "quadrupole_coupling_size_MHz": 5.98, "highest_NQR_line_MHz": 1.59}}}, "structure": {"cell": {"a": 5.306, "b": 4.984, "c": 6.007, "beta": 119.98}, "sites": [["Ni", "2a", 0, 0, 0], ["C", "4e", 0.4547, 0.122, 0.91], ["O", "4e", 0.197, 0.2074, 0.8194], ["O", "4e", 0.3572, 0.7195, 0.6331]], "relaxed_in": "r²SCAN+U (U = 2.4 eV on Ni)", "starting_structure": "a calculated one from the Materials Project"}, "ground_state": {"method": "r²SCAN+U", "program": "our DFT code", "energy_above_hull_meV_per_atom": 88, "magnetic_order": "antiferromagnetic"}, "notes_on_the_results": {"notes": ["By Löwdin's projections, O1's p orbital along the axis of Vzz holds 1.46 electrons, and the two across it 1.71 each on average; O2's p orbital along the axis of Vzz holds 1.78 electrons, and the two across it 1.53 each on average. These counts move charge from anions to cations, so they compare only between sites with like neighbours, and to about 0.03 electron. In our tests such counts followed large changes of a gradient, but not always those of about 10%.", "Where the asymmetry is near 1, Vzz's sign and axis say little."]}, "run_times": {"this_property": ["Our DFT code, r²SCAN+U single point with electric field gradients (28 atoms, 144 k-points, spin-polarised): 44 s on 16 vCPUs (AMD EPYC).", "Our DFT code, r²SCAN+U single point (28 atoms, 144 k-points, spin-polarised): 60 s on 16 vCPUs (Intel Xeon).", "Together these used 28 vCPU-minutes."]}}